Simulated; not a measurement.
{"series": "Steps on W(211)", "what_changes": "the step's direction", "about": "These values are gathered from the members' own records, and the series may have further members that aren't given here. A pair of members is compared in the methods that have both. The methods disagree on it if two put it in opposite orders, each by more than any stated margin, and it's otherwise too close to tell if one is within that margin. Signs are counted likewise. A percentage is null where the mean size is within the margin. Agreement between methods doesn't show that they're right.", "quantities": [{"quantity": "the step's energy with the widest terraces calculated, in meV/Å", "methods_and_checks": ["Single points in VASP on PBEsol's structures, each stretched to the method's own bulk lattice, at 0 K and with no reconstruction. The slabs are about 18 Å thick, with 0.3 eV of smearing. The method missed our check against eight measured ratios of step energies, with a median error of 14% in r²SCAN+rVV10."], "members": [{"member": "the step along [-111]", "note": "Of the (523) face: A numerical check moves PBEsol's 177 meV by 34 meV, so the values may be off by about as much. The thinner slab moves PBEsol's dipole of -0.034 debye by 0.012, so the dipoles are only rough. Of the (734) face: A numerical check moves PBEsol's 187 meV by 46 meV, so the values may be off by about as much. The thinner slab moves PBEsol's dipole of -0.027 debye by 0.023, so the dipoles are only rough. Of the (433) face: A numerical check moves PBEsol's 379 meV by 62 meV, so the values may be off by about as much. Of the (322) face: A numerical check moves PBEsol's 431 meV by 73 meV, so the values may be off by about as much. In r²SCAN+rVV10, spin lowers the thinner slab by 7 meV for each period of step, so that method's values, which are without spin, aren't of its lowest state. The other methods weren't tried with spin. Of the (855) face: A numerical check moves PBEsol's 444 meV by 90 meV, so the values may be off by about as much. In r²SCAN+rVV10, spin lowers the thinner slab by 16 meV for each period of step, so that method's values, which are without spin, aren't of its lowest state. The other methods weren't tried with spin. Of the (533) face: A numerical check moves PBEsol's 405 meV by 123 meV, so the values may be off by about as much. In r²SCAN+rVV10, spin lowers the thinner slab by 18 meV for each period of step, so that method's values, which are without spin, aren't of its lowest state. The other methods weren't tried with spin. The thinner slab moves PBEsol's dipole of 0.164 debye by 0.047, so the dipoles are only rough. Of the (12 5 5) face: In r²SCAN+rVV10, spin lowers the thinner slab by 5 meV for each period of step, so that method's values, which are without spin, aren't of its lowest state. The other methods weren't tried with spin.", "r²SCAN+rVV10": 77.9, "PBEsol": 68.4, "RPBE": 63.1, "LDA": 70.4}, {"member": "the step along [0-11] (that of faces tilted towards (100))", "note": "Of the (523) face: A numerical check moves PBEsol's 177 meV by 34 meV, so the values may be off by about as much. The thinner slab moves PBEsol's dipole of -0.034 debye by 0.012, so the dipoles are only rough. Of the (734) face: A numerical check moves PBEsol's 187 meV by 46 meV, so the values may be off by about as much. The thinner slab moves PBEsol's dipole of -0.027 debye by 0.023, so the dipoles are only rough. Of the (433) face: A numerical check moves PBEsol's 379 meV by 62 meV, so the values may be off by about as much. Of the (322) face: A numerical check moves PBEsol's 431 meV by 73 meV, so the values may be off by about as much. In r²SCAN+rVV10, spin lowers the thinner slab by 7 meV for each period of step, so that method's values, which are without spin, aren't of its lowest state. The other methods weren't tried with spin. Of the (855) face: A numerical check moves PBEsol's 444 meV by 90 meV, so the values may be off by about as much. In r²SCAN+rVV10, spin lowers the thinner slab by 16 meV for each period of step, so that method's values, which are without spin, aren't of its lowest state. The other methods weren't tried with spin. Of the (533) face: A numerical check moves PBEsol's 405 meV by 123 meV, so the values may be off by about as much. In r²SCAN+rVV10, spin lowers the thinner slab by 18 meV for each period of step, so that method's values, which are without spin, aren't of its lowest state. The other methods weren't tried with spin. The thinner slab moves PBEsol's dipole of 0.164 debye by 0.047, so the dipoles are only rough. Of the (12 5 5) face: In r²SCAN+rVV10, spin lowers the thinner slab by 5 meV for each period of step, so that method's values, which are without spin, aren't of its lowest state. The other methods weren't tried with spin.", "r²SCAN+rVV10": 164.9, "PBEsol": 150.2, "RPBE": 138.1, "LDA": 150.8}, {"member": "the step along [01-1] (that of faces tilted towards (111))", "note": "Of the (523) face: A numerical check moves PBEsol's 177 meV by 34 meV, so the values may be off by about as much. The thinner slab moves PBEsol's dipole of -0.034 debye by 0.012, so the dipoles are only rough. Of the (734) face: A numerical check moves PBEsol's 187 meV by 46 meV, so the values may be off by about as much. The thinner slab moves PBEsol's dipole of -0.027 debye by 0.023, so the dipoles are only rough. Of the (433) face: A numerical check moves PBEsol's 379 meV by 62 meV, so the values may be off by about as much. Of the (322) face: A numerical check moves PBEsol's 431 meV by 73 meV, so the values may be off by about as much. In r²SCAN+rVV10, spin lowers the thinner slab by 7 meV for each period of step, so that method's values, which are without spin, aren't of its lowest state. The other methods weren't tried with spin. Of the (855) face: A numerical check moves PBEsol's 444 meV by 90 meV, so the values may be off by about as much. In r²SCAN+rVV10, spin lowers the thinner slab by 16 meV for each period of step, so that method's values, which are without spin, aren't of its lowest state. The other methods weren't tried with spin. Of the (533) face: A numerical check moves PBEsol's 405 meV by 123 meV, so the values may be off by about as much. In r²SCAN+rVV10, spin lowers the thinner slab by 18 meV for each period of step, so that method's values, which are without spin, aren't of its lowest state. The other methods weren't tried with spin. The thinner slab moves PBEsol's dipole of 0.164 debye by 0.047, so the dipoles are only rough. Of the (12 5 5) face: In r²SCAN+rVV10, spin lowers the thinner slab by 5 meV for each period of step, so that method's values, which are without spin, aren't of its lowest state. The other methods weren't tried with spin.", "r²SCAN+rVV10": 97.8, "PBEsol": 90.6, "RPBE": 81.3, "LDA": 91.8}], "agreement": {"margin": 3.0, "all methods": {"on_each_member's_sign": {"agree": 3, "disagree": 0}, "on_each_pair's_order": {"agree": 3, "disagree": 0}}, "PBEsol against r²SCAN+rVV10": {"on_each_member's_sign": {"agree": 3, "disagree": 0}, "on_each_pair's_order": {"agree": 3, "disagree": 0}, "mean_difference": -10.5, "mean_absolute_difference_as_percent_of_the_mean_size": 9.2, "mean_absolute_difference_in_changes_between_members_as_percent_of_their_mean_size": 8.6}, "RPBE against r²SCAN+rVV10": {"on_each_member's_sign": {"agree": 3, "disagree": 0}, "on_each_pair's_order": {"agree": 3, "disagree": 0}, "mean_difference": -19.4, "mean_absolute_difference_as_percent_of_the_mean_size": 17.1, "mean_absolute_difference_in_changes_between_members_as_percent_of_their_mean_size": 13.8}, "LDA against r²SCAN+rVV10": {"on_each_member's_sign": {"agree": 3, "disagree": 0}, "on_each_pair's_order": {"agree": 3, "disagree": 0}, "mean_difference": -9.2, "mean_absolute_difference_as_percent_of_the_mean_size": 8.1, "mean_absolute_difference_in_changes_between_members_as_percent_of_their_mean_size": 9.3}}}]}